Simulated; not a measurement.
{"material": "amorphous SiO₂/largely crystalline HfO₂ with an oxide layer of 75% Ti and 25% Y", "family": "dipole layers between amorphous silica and largely crystalline hafnia", "design": {"dopant": "Ti", "codopant": "Y", "share": 25}, "added_cations_1e14_per_cm2": {"Ti": 5.44, "Y": 1.81}, "method": "Learned potentials made this structure. NEP89 quenched the two films, and PET-MAD relaxed them, and then, with every mass set to 25 u, melted the middle of the stack at 5000 K, held it at 3200 K for 4.5 ps, cooled it to 1400 K in 9 ps and then to 100 K, and relaxed it. r²SCAN at 500 eV (PAW, Γ point, dipole correction) then relaxed it for up to 12 steps, towards 0.12 eV/Å. Atoms tagged 0 stayed where the potentials put them, and those tagged 2 moved as one body. The undoped stacks' and crystalline oxides' values were calculated beforehand in the DFT code, with the same PAW files. A threshold shift is the vacuum step of a blank, which is the same stack with a layer of HfO₂, less this stack's.", "check_against_measurements": "This method missed its check: for six elements, differences between mean shifts were 0.32 V off, where 0.25 was allowed and predicting no change gives 0.44. That supports a large change's direction, and not its size. The other quantities are unchecked. Measured with Ti alone, in other stacks: about +0.25 V for 1 nm of its oxide (Maeng et al., Applied Physics Letters 96, 082905, 2010). Measured with Y alone, in other stacks: −0.14 V for 0.1 nm of its oxide, and −0.22 V for 0.7 nm (Zheng et al., IEEE Transactions on Electron Devices, 2022).", "limits": "There is no silicon channel, gate metal or fixed charge, and the layer was put at the interface by hand. The potentials have no explicit long-range electrostatics. PET-MAD's energies favour large dipoles more than r²SCAN's do, so it probably exaggerates differences between layers. The slab's free faces can set its gap. The melt's height is fixed by an assumed volume for each oxide, which the added thickness mostly repeats.", "note": "This is one small glass. Its step scatters from glass to glass by 0.6 to 1.2 V, depending on the layer, so only the mean of many is a prediction. A state's shares are as the DFT code divides it among the atoms, and another division would give other shares.", "zero_of_the_shifts": "The blank only adds HfO₂ to HfO₂, which should shift nothing, yet its vacuum step lies 0.26 ± 0.05 V from that of the stack with no layer, for an unknown cause. So the zero of these shifts is unsure by about that much, and those from the blank were mostly more negative than the measured ones. This layer's mean shift is negative from the blank and positive from the stack with no layer, so the calculation doesn't show which way it moves a threshold.", "threshold_shift_of_all_cells_V": {"mean": -0.105, "standard_error": 0.063, "cells": 127, "mean_from_the_stack_with_no_layer": 0.158}, "r2SCAN": {"vacuum_step_hafnia_less_silica_eV": -0.917, "slab_gap_eV": 3.197, "highest_filled_state_shares": {"Si": 0.0, "O": 0.95, "Hf": 0.05, "Ti": 0.0, "Y": 0.0}, "lowest_empty_state_shares": {"Si": 0.0, "O": 0.2, "Hf": 0.03, "Ti": 0.77, "Y": 0.0}, "threshold_shift_V": -0.949, "largest_force_left_eV_per_angstrom": 0.056, "dopants": {"Ti": {"effective_coordination_number": 4.66, "oxygen_bond_angstrom": 1.885, "share_of_its_oxygens_on_Si": 0.46, "share_of_its_oxygens_on_Hf": 0.5}, "Y": {"effective_coordination_number": 4.9, "oxygen_bond_angstrom": 2.262, "share_of_its_oxygens_on_Si": 0.89, "share_of_its_oxygens_on_Hf": 0.0}}, "Si_O_Si_bridges": 39, "oxygens_on_one_Si": 18, "O_O_bonds": 0}, "structure_from_the_learned_potentials": {"cell_angstrom": [10.5, 10.5, 29.0], "elements": "Si O O O O Si O Si O O O O O O O O Si O O O O Si Si O Si Si Si Si O O O O O O O O O Si O O O Si Si O O O Si O Si Si Si Si O O Si O O O O O O O Si Si O O Si Si O Si O O O O O O O Hf O O O O O O Hf Hf Hf Hf Hf Hf Hf O O Hf Hf Hf Hf Hf Hf Hf Hf Hf Hf O O O O O Hf O O O Hf O O Hf O O O O O O O O O O O O O Hf O O Hf O O O O O Hf O O O O O Ti O O Y O O Ti Ti O O O O O O O O O Ti O Ti Ti Y O", "tags": "00000110011001011111111110001000100000011011111001110100100101001111111022111212111212111222212111111221221221112122111222122212221122221112211211111111111111111111111", "positions_angstrom": [[9.438, 1.567, 7.352], [3.667, 6.087, 7.512], [10.252, 8.343, 5.732], [7.912, 2.169, 7.505], [0.241, 3.894, 8.633], [9.744, 9.392, 11.859], [7.736, 8.631, 17.992], [0.986, 3.529, 7.26], [6.335, 0.138, 7.267], [0.605, 6.199, 12.894], [5.757, 1.917, 9.134], [3.45, 8.221, 9.035], [4.907, 9.695, 5.375], [1.579, 1.89, 10.816], [9.073, 8.654, 8.231], [0.518, 2.234, 14.821], [2.107, 2.584, 14.867], [6.532, 5.843, 11.842], [1.366, 6.097, 9.979], [2.548, 1.706, 16.156], [3.197, 9.452, 12.588], [6.143, 6.966, 10.771], [9.555, 2.665, 14.324], [1.575, 9.533, 15.042], [0.069, 5.212, 9.602], [6.342, 1.71, 7.622], [2.511, 9.424, 8.445], [1.383, 8.343, 5.935], [7.349, 6.028, 18.234], [2.467, 2.821, 7.382], [5.47, 8.047, 7.315], [5.261, 2.635, 6.806], [9.828, 4.097, 13.578], [9.355, 0.16, 6.572], [1.267, 4.969, 6.586], [10.402, 2.577, 6.496], [9.43, 6.233, 8.972], [3.481, 10.419, 5.787], [10.253, 1.352, 8.746], [1.687, 10.132, 9.621], [5.333, 6.419, 9.461], [2.72, 5.62, 6.265], [8.274, 9.089, 16.441], [9.988, 4.61, 11.012], [6.621, 1.503, 11.508], [5.73, 10.015, 13.018], [2.575, 2.6, 11.903], [7.583, 8.795, 5.986], [6.082, 9.27, 6.451], [5.264, 1.579, 10.633], [4.728, 9.54, 11.906], [8.929, 7.665, 9.488], [2.229, 6.995, 5.501], [10.108, 0.257, 11.088], [9.071, 9.065, 6.643], [2.196, 9.582, 5.216], [3.83, 0.638, 17.874], [1.453, 8.596, 7.541], [3.56, 4.339, 5.599], [7.451, 7.702, 10.134], [3.37, 10.364, 7.427], [9.922, 8.199, 10.686], [4.518, 7.212, 8.324], [3.714, 2.834, 6.286], [6.834, 8.997, 15.712], [2.486, 4.139, 15.173], [2.93, 9.096, 14.182], [0.297, 4.677, 12.413], [2.713, 2.006, 13.431], [0.638, 0.852, 10.022], [1.785, 4.005, 12.201], [3.457, 1.497, 5.356], [0.348, 9.803, 21.757], [3.852, 2.03, 21.965], [5.186, 9.1, 17.78], [9.156, 0.525, 19.307], [5.667, 8.637, 20.15], [7.35, 0.557, 23.346], [5.65, 3.644, 20.062], [7.346, 9.803, 21.759], [4.065, 2.584, 11.203], [4.751, 6.264, 18.99], [2.007, 3.41, 20.093], [5.598, 6.964, 23.777], [7.55, 4.528, 19.671], [3.85, 0.556, 23.344], [2.129, 2.07, 18.394], [8.998, 1.658, 17.641], [5.613, 0.036, 16.198], [2.099, 8.394, 22.242], [9.099, 3.148, 22.261], [9.097, 4.522, 23.73], [2.1, 1.707, 23.781], [9.09, 7.158, 18.624], [5.599, 8.394, 22.241], [0.48, 9.899, 19.633], [5.572, 2.18, 18.492], [7.212, 9.934, 19.599], [5.737, 7.2, 17.609], [3.741, 4.756, 19.703], [3.901, 9.718, 19.494], [7.348, 5.814, 23.356], [3.848, 5.814, 23.355], [8.609, 2.783, 15.68], [9.098, 6.963, 23.776], [5.597, 9.768, 23.708], [8.814, 1.688, 13.302], [2.097, 4.522, 23.73], [5.6, 3.146, 22.262], [4.276, 5.452, 13.625], [9.199, 7.816, 16.076], [6.936, 0.652, 17.803], [0.348, 5.813, 23.354], [0.244, 2.909, 18.138], [3.847, 4.554, 21.776], [0.35, 0.557, 23.344], [0.958, 0.366, 17.69], [3.967, 9.789, 15.226], [6.75, 4.822, 15.008], [0.348, 4.555, 21.775], [5.598, 4.522, 23.73], [7.349, 4.556, 21.775], [2.147, 8.622, 20.13], [0.349, 2.032, 21.966], [9.102, 9.766, 23.709], [2.098, 6.963, 23.775], [5.518, 0.706, 19.884], [3.849, 7.278, 21.96], [0.348, 7.277, 21.958], [9.099, 8.393, 22.242], [4.564, 6.386, 16.218], [9.13, 3.352, 20.158], [2.101, 3.146, 22.261], [9.1, 1.706, 23.783], [7.348, 7.277, 21.958], [7.351, 2.032, 21.967], [9.037, 8.605, 20.155], [6.781, 0.984, 14.776], [0.26, 4.526, 19.571], [5.602, 1.706, 23.784], [2.1, 9.769, 23.71], [0.25, 8.353, 18.291], [9.134, 5.824, 20.097], [3.844, 9.802, 21.756], [6.662, 2.919, 15.196], [7.46, 3.061, 18.226], [5.066, 8.031, 11.408], [0.352, 7.568, 14.713], [2.071, 5.854, 19.322], [8.323, 9.571, 12.548], [3.273, 5.852, 15.104], [2.343, 10.25, 16.649], [4.598, 0.068, 10.653], [5.931, 3.094, 13.509], [1.768, 6.66, 16.236], [2.71, 7.486, 14.004], [0.018, 5.853, 17.995], [2.153, 0.669, 19.846], [3.803, 3.314, 18.299], [5.455, 2.268, 16.406], [9.047, 0.0, 16.45], [1.623, 7.129, 18.006], [2.707, 8.767, 17.68], [7.293, 0.612, 12.97], [5.96, 4.897, 13.384], [1.721, 7.512, 11.516], [0.411, 8.839, 12.827]]}, "structure_after_r2SCAN": {"cell_angstrom": [10.5, 10.5, 29.0], "elements": "Si O O O O Si O Si O O O O O O O O Si O O O O Si Si O Si Si Si Si O O O O O O O O O Si O O O Si Si O O O Si O Si Si Si Si O O Si O O O O O O O Si Si O O Si Si O Si O O O O O O O Hf O O O O O O Hf Hf Hf Hf Hf Hf Hf O O Hf Hf Hf Hf Hf Hf Hf Hf Hf Hf O O O O O Hf O O O Hf O O Hf O O O O O O O O O O O O O Hf O O Hf O O O O O Hf O O O O O Ti O O Y O O Ti Ti O O O O O O O O O Ti O Ti Ti Y O", "tags": "00000110011001011111111110001000100000011011111001110100100101001111111022111212111212111222212111111221221221112122111222122212221122221112211211111111111111111111111", "positions_angstrom": [[9.438, 1.567, 7.352], [3.667, 6.087, 7.512], [10.252, 8.343, 5.732], [7.912, 2.169, 7.505], [0.241, 3.894, 8.633], [9.84, 9.35, 11.836], [7.856, 8.563, 17.81], [0.986, 3.529, 7.26], [6.335, 0.138, 7.267], [0.723, 6.183, 12.816], [5.782, 1.938, 9.118], [3.45, 8.221, 9.035], [4.907, 9.695, 5.375], [1.604, 1.887, 10.764], [9.073, 8.654, 8.231], [0.607, 2.153, 14.728], [2.187, 2.548, 14.772], [6.624, 5.818, 11.757], [1.395, 6.078, 9.925], [2.66, 1.667, 16.042], [3.271, 9.468, 12.49], [6.173, 6.94, 10.72], [9.662, 2.628, 14.224], [1.684, 9.465, 14.94], [0.075, 5.217, 9.587], [6.342, 1.71, 7.622], [2.511, 9.424, 8.445], [1.383, 8.343, 5.935], [7.46, 5.966, 18.084], [2.467, 2.821, 7.382], [5.47, 8.047, 7.315], [5.261, 2.635, 6.806], [9.96, 4.083, 13.546], [9.355, 0.16, 6.572], [1.267, 4.969, 6.586], [10.402, 2.577, 6.496], [9.43, 6.233, 8.972], [3.481, 10.419, 5.787], [10.253, 1.352, 8.746], [1.693, 10.122, 9.62], [5.344, 6.388, 9.427], [2.72, 5.62, 6.265], [8.378, 9.024, 16.261], [10.018, 4.61, 10.999], [6.694, 1.458, 11.451], [5.836, 9.951, 12.929], [2.633, 2.583, 11.825], [7.583, 8.795, 5.986], [6.082, 9.27, 6.451], [5.326, 1.545, 10.603], [4.806, 9.506, 11.832], [8.935, 7.665, 9.479], [2.229, 6.995, 5.501], [10.124, 0.234, 11.067], [9.071, 9.065, 6.643], [2.196, 9.582, 5.216], [3.968, 0.576, 17.719], [1.453, 8.596, 7.541], [3.56, 4.339, 5.599], [7.447, 7.732, 10.095], [3.37, 10.364, 7.427], [9.944, 8.171, 10.663], [4.518, 7.212, 8.324], [3.714, 2.834, 6.286], [6.944, 8.958, 15.526], [2.546, 4.107, 15.062], [3.028, 9.057, 14.064], [0.39, 4.666, 12.358], [2.786, 1.977, 13.34], [0.646, 0.845, 10.007], [1.871, 4.001, 12.104], [3.457, 1.497, 5.356], [0.491, 9.72, 21.574], [3.996, 1.946, 21.782], [5.315, 9.039, 17.613], [9.274, 0.445, 19.138], [5.814, 8.534, 19.956], [7.494, 0.474, 23.163], [5.778, 3.575, 19.889], [7.49, 9.72, 21.576], [4.119, 2.541, 11.139], [4.829, 6.196, 18.793], [2.141, 3.332, 19.92], [5.742, 6.881, 23.594], [7.685, 4.45, 19.497], [3.994, 0.472, 23.162], [2.255, 2.004, 18.242], [9.122, 1.588, 17.486], [5.728, -0.017, 16.051], [2.242, 8.311, 22.059], [9.243, 3.064, 22.078], [9.241, 4.438, 23.548], [2.244, 1.624, 23.598], [9.218, 7.08, 18.431], [5.743, 8.311, 22.058], [0.605, 9.822, 19.456], [5.693, 2.111, 18.34], [7.346, 9.854, 19.423], [5.866, 7.14, 17.466], [3.867, 4.675, 19.537], [4.037, 9.642, 19.319], [7.492, 5.731, 23.173], [3.992, 5.731, 23.173], [8.71, 2.735, 15.569], [9.242, 6.88, 23.594], [5.741, 9.685, 23.526], [8.904, 1.695, 13.176], [2.24, 4.438, 23.547], [5.744, 3.063, 22.079], [4.355, 5.396, 13.492], [9.286, 7.731, 15.923], [7.06, 0.585, 17.636], [0.492, 5.73, 23.172], [0.372, 2.84, 17.969], [3.991, 4.471, 21.594], [0.494, 0.474, 23.162], [1.073, 0.299, 17.546], [4.069, 9.75, 15.095], [6.872, 4.789, 14.903], [0.492, 4.472, 21.592], [5.742, 4.439, 23.547], [7.493, 4.473, 21.592], [2.273, 8.515, 19.938], [0.493, 1.949, 21.783], [9.246, 9.683, 23.527], [2.241, 6.88, 23.592], [5.655, 0.625, 19.721], [3.993, 7.194, 21.777], [0.492, 7.194, 21.775], [9.243, 8.31, 22.059], [4.693, 6.341, 16.055], [9.259, 3.267, 19.975], [2.245, 3.063, 22.079], [9.244, 1.623, 23.6], [7.492, 7.194, 21.776], [7.495, 1.949, 21.784], [9.176, 8.516, 19.966], [6.895, 0.958, 14.648], [0.391, 4.454, 19.386], [5.746, 1.623, 23.601], [2.244, 9.686, 23.527], [0.379, 8.292, 18.103], [9.272, 5.739, 19.902], [3.988, 9.719, 21.574], [6.771, 2.887, 15.079], [7.579, 2.989, 18.058], [5.072, 7.973, 11.368], [0.464, 7.509, 14.61], [2.19, 5.77, 19.182], [8.447, 9.497, 12.59], [3.37, 5.816, 14.984], [2.468, 10.199, 16.515], [4.686, 0.024, 10.574], [6.012, 3.082, 13.402], [1.919, 6.639, 16.106], [2.844, 7.451, 13.857], [0.171, 5.793, 17.819], [2.287, 0.581, 19.684], [3.929, 3.241, 18.138], [5.553, 2.216, 16.258], [9.165, -0.072, 16.284], [1.772, 7.083, 17.894], [2.847, 8.721, 17.533], [7.41, 0.554, 12.888], [6.049, 4.876, 13.296], [1.856, 7.481, 11.433], [0.561, 8.812, 12.736]]}, "run_times": ["melt and quench of 2 cells with the learned potential PET-MAD, 64 runs (167 atoms): 3,027 to 7,310 s each on 4 vCPUs (AMD EPYC, Intel Xeon).", "r²SCAN relaxation, 128 runs (167 atoms): 113 to 884 s each on 16 vCPUs (AMD EPYC, Intel Xeon).", "HSE06 single point, 4 runs (167 atoms): 478 to 940 s each on 16 vCPUs (AMD EPYC, Intel Xeon)."]}